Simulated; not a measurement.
{"formula": "La2O2(O2)", "space_group": "C2/m", "property": "a calculation that gave no result", "of": {"calculation": "band gap's change with temperature"}, "method": {"name": "the non-adiabatic theory of Allen, Heine and Cardona, with r²SCAN's electrons and harmonic phonons from displaced atoms in a supercell", "program": "VASP 6.6.1, and our DFT code for the ground state and the response to a field"}, "notes": ["The remaining notes are on the crystal's structure and ground state.", "The gap in r²SCAN is typically 20 to 30% too narrow, by our tests."], "structure": {"cell": {"a": 6.811, "b": 4.126, "c": 6.684, "beta": 97.84}, "sites": [["La", "4i", 0.2009, 0, 0.2312], ["O", "4i", 0.1533, 0, 0.8614], ["O", "4i", 0.4271, 0, 0.5728]], "relaxed_in": "r²SCAN", "starting_structure": "a calculated one from the Open Quantum Materials Database"}, "ground_state": {"method": "r²SCAN", "program": "our DFT code", "energy_above_hull_meV_per_atom": 0, "magnetic_order": "none"}, "notes_on_the_results": {"notes": ["In VASP's runs for the vibrations, its electrons didn't reach self-consistency within our tolerance and number of steps."]}, "run_times": {"this_calculation": ["Our DFT code, r²SCAN single point, 5 runs (6 atoms): from 2 s (108 k-points) to 12 s (432 k-points) on 4 vCPUs (AMD EPYC), summing to 49 s.", "Our DFT code, r²SCAN DFPT permittivity and Born charges with their ground state (6 atoms, 108 k-points, further k-points of its own for the field's response): 6 s on 16 vCPUs (AMD EPYC).", "The learned potential PET-MAD, relaxation, and quasi-harmonic phonons in supercells (6-atom unit cell): 1.9 min on 4 vCPUs (Intel Xeon).", "Our DFT code, r²SCAN single point with band energies, 4 runs (6 atoms, 108 k-points): from 8 s (bands at 108 k-points) to 8 s (bands at 90 k-points) on 4 vCPUs (AMD EPYC), summing to 32 s.", "The learned potential PET-OMat, relaxation, and quasi-harmonic phonons in supercells (6-atom unit cell): 92 s on 4 vCPUs (Intel Xeon)."]}}